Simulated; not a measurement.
{"formula": "Rb2TiO3", "space_group": "Cmce", "property": "dielectric response", "method": {"name": "r²SCAN perturbation theory, at 0 K", "program": "dft", "known_error": "In our tests against measurements, in r²SCAN, electronic permittivities under 5, in transition metals' compounds, were typically 10% off (4 crystals), and static ones under 20 were 4% off (85, mostly measured at room temperature)."}, "notes": ["The indices and the reflectance, at normal incidence, hold well below the gap and above the vibrations, and the polarisability is by Clausius and Mossotti's relation. A single permittivity is a mean over directions, and the single index and the reflectance follow from the mean electronic permittivity. The principal indices are listed lowest first, and the birefringence is their spread.", "Tensors have x along a and y in the plane of a and b, and a Born tensor is that of the atom at its site's listed position, with a row for each direction of the field. An element's sites are numbered in the structure's order.", "The listed frequencies are harmonic, at Γ and transverse, with each degenerate set given once. Stability away from Γ wasn't calculated.", "The remaining notes are on the crystal's structure and ground state.", "A real form can lie above another if it is made at high pressure or temperature. DFT can also misrank two forms, as r²SCAN puts rutile above anatase, and hcp Co above bcc.", "In a wide-gap oxide of Ti, V, Nb, Ta, Mo or W, the gap in r²SCAN is typically 0 to 15% below the measured edge of absorption, by our tests."], "values": {"static_permittivity": 7.75, "electronic_permittivity": 2.85, "ionic_permittivity": 4.9, "refractive_index": 1.69, "principal_refractive_indices": [1.673, 1.691, 1.699], "birefringence": 0.026, "reflectance_below_the_gap": 0.065, "electronic_polarisability_Å3_per_formula_unit": 10.9, "static_permittivity_tensor": [[8.9, 0, 0], [0, 6.83, 0], [0, 0, 7.53]], "electronic_permittivity_tensor": [[2.86, 0, 0], [0, 2.8, 0], [0, 0, 2.89]], "born_charges_e": [{"site": "Rb1", "mean": 1.23, "tensor": [[1.2, 0, 0], [0, 1.3, 0.1], [0, -0.03, 1.2]]}, {"site": "Rb2", "mean": 1.2, "tensor": [[1.14, 0, 0], [0, 1.15, -0.12], [0, -0.08, 1.33]]}, {"site": "Ti", "mean": 3.36, "tensor": [[3.66, 0, 0], [0, 3.02, 0.34], [0, -0.01, 3.41]]}, {"site": "O1", "mean": -2.14, "tensor": [[-3.39, 0, 1.6], [0, -0.89, 0], [1.44, 0, -2.13]]}, {"site": "O2", "mean": -1.77, "tensor": [[-1.28, 0, 0], [0, -2.67, 0.43], [0, 0.5, -1.37]]}, {"site": "O3", "mean": -1.89, "tensor": [[-1.32, 0, 0], [0, -1.91, 0.87], [0, 0.87, -2.45]]}], "infrared_active_frequencies_cm-1": [44, 71, 75, 77, 81, 93, 100, 109, 114, 116, 141, 145, 167, 208, 248, 263, 308, 324, 326, 328, 424, 667, 725, 755, 767, 823, 844], "permittivity_that_each_adds": [0.23, 0.13, 0.26, 0.35, 0.03, 0.0, 0.17, 1.08, 0.57, 0.03, 0.57, 0.13, 0.22, 0.0, 0.0, 0.02, 0.19, 0.01, 0.0, 0.05, 0.02, 0.36, 0.23, 0.03, 0.2, 0.0, 0.01], "other_optical_frequencies_cm-1": [40, 47, 49, 50, 56, 60, 68, 84, 85, 85, 89, 91, 92, 99, 100, 106, 112, 123, 130, 137, 154, 167, 182, 201, 206, 243, 244, 299, 300, 309, 319, 334, 339, 422, 476, 478, 667, 750, 752, 800, 815, 858], "highest_polar_longitudinal_frequency_cm-1": 860}, "structure": {"cell": {"a": 6.008, "b": 11.936, "c": 13.338}, "sites": [["Rb", "8f", 0, 0.0578, 0.1368], ["Rb", "8f", 0, 0.131, 0.5738], ["Ti", "8f", 0, 0.2456, 0.33], ["O", "8e", 0.25, 0.2775, 0.25], ["O", "8f", 0, 0.1018, 0.362], ["O", "8f", 0, 0.1684, 0.9378]], "relaxed_in": "r²SCAN", "starting_structure": "a calculated one from the Materials Project"}, "ground_state": {"method": "r²SCAN", "program": "dft", "energy_above_hull_meV_per_atom": 6, "magnetic_order": "none"}, "notes_on_the_results": {"notes": ["Of the 4.90 that the ions add to the mean permittivity, 1.08 comes from the vibration at 109 cm⁻¹ (kinetic energy 59% O, 28% Rb and 13% Ti), 0.57 from that at 141 cm⁻¹ (42% Rb, 35% O and 22% Ti) and 0.57 from that at 114 cm⁻¹ (61% Rb, 22% O and 17% Ti). The lowest vibration that adds 0.1 or more is at 44 cm⁻¹ (85% Rb), and adds 0.23. The polar vibrations' mean frequency, weighted by what each adds and taken over inverse squares, is 104 cm⁻¹.", "The lowest optical vibration's kinetic energy is 64% Rb, 19% Ti and 17% O, and the highest one's 92% O.", "The structure's symmetry forbids piezoelectricity.", "The remaining notes are on the crystal's structure and ground state.", "The crystal lies 6 meV per atom above another structure of this formula, one built by analogy with a form of K₂TiO₃, in space group Cmcm."]}, "run_times": {"this_property": ["r²SCAN DFPT Γ-point phonons, permittivity and Born charges with their ground state (24 atoms, 24 k-points, further k-points of its own for the field's response): 44 s on 16 vCPUs (AMD EPYC)."]}}